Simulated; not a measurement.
{"formula": "Ca2SiSe4", "space_group": "Pnma", "property": "band gap under pressure", "method": {"name": "r²SCAN+rVV10, from cells of slightly less and more volume with the shape and atoms relaxed, at 0 K", "program": "dft", "known_error": "In our tests of r²SCAN on nine mostly stiff crystals without moments, the gap's dE/d ln V was on average 1.0 eV from the measured one and its dE/dP 7 meV per GPa, though a soft crystal's error per GPa can be many times that."}, "notes": ["The remaining notes are on the crystal's structure and ground state.", "The gap in r²SCAN+rVV10 is typically 20 to 30% too narrow, by our tests."], "caution": "Some of these results are doubtful; see the notes after them.", "structure": {"cell": {"a": 14.038, "b": 8.527, "c": 6.521}, "sites": [["Ca", "4a", 0, 0, 0], ["Ca", "4c", 0.2275, 0.25, 0.4767], ["Si", "4c", 0.4074, 0.25, 0.9005], ["Se", "4c", 0.0586, 0.25, 0.7297], ["Se", "4c", 0.4085, 0.25, 0.2464], ["Se", "8d", 0.1702, 0.5399, 0.2606]], "relaxed_in": "r²SCAN+rVV10", "starting_structure": "a calculated one from the Materials Project"}, "values": {"gap_slope_with_pressure_meV_per_GPa": 12.7, "gap_slope_with_log_volume_eV": -0.49, "least_direct_gap_slope_with_log_volume_eV": -0.46, "hydrostatic_bulk_modulus_GPa": 38.9}, "ground_state": {"method": "r²SCAN+rVV10", "program": "dft", "energy_above_hull_meV_per_atom": 8, "band_gap_eV": 2.85, "magnetic_order": "none"}, "notes_on_the_results": {"notes": ["With 2% less and more volume (steps of 0.02 in ln V), and the shape and atoms relaxed, the pressure changes by +0.81 and −0.75 GPa, which is a bulk modulus of 38.9 GPa. Each 1% of volume changes a by 0.55%, b by 0.25% and c by 0.20%.", "The r²SCAN+rVV10 gap changes by +8 meV when squeezed and by −11 meV when stretched, so dE/d ln V is −0.49 eV and dE/dP is 12.7 meV per GPa.", "The least direct gap changes by +8 meV when squeezed and by −11 meV when stretched, so its dE/d ln V is −0.46 eV and its dE/dP is 11.9 meV per GPa.", "A slope of under 1 eV in the volume is within the method's error, so even its sign is unsure.", "The remaining notes are on the crystal's structure and ground state.", "Learned potentials relaxed some other structures of this formula and put them higher, and DFT didn't calculate them, so one may still be lower."]}, "run_times": {"this_property": ["r²SCAN+rVV10 relaxation in a fixed cell, 6 runs (28 atoms, 48 k-points): from 29 s (3 steps) to 46 s (4 steps) on 16 vCPUs (AMD EPYC), summing to 3.5 min.", "r²SCAN+rVV10 single point with band energies, 3 runs (28 atoms): from 27 s (12 k-points, bands at 36 k-points) to 32 s (18 k-points, bands at 35 k-points) on 16 vCPUs (AMD EPYC), summing to 87 s.", "Together these used 79 vCPU-minutes."]}}